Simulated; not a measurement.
{"formula": "La2Fe2P2N", "space_group": "C2/m", "property": "magnetocrystalline anisotropy and orbital moments", "method": {"name": "r²SCAN with spin–orbit coupling, in the projected form, by second variation, summed by tetrahedra", "program": "dft", "known_error": "On 20 ferromagnetic metals in our tests, given their measured structures and orders, it had the measured easy direction for 16 and the anisotropy constant within a factor of two for 10, but another order can reverse its sign. r²SCAN has no unique form for spins that can tilt. On 60 random magnets with small cells, in the DFT code but with smearing, older PAW data and coarser k-meshes, the spin–orbit part in its multicollinear form, which we trust less, differed from the projected form's by a median of 21%, and had the other sign for 6. In the projected form, second variation came within 10% of self-consistent runs for 56 of the 58 of those that had both."}, "notes": ["In the calculated order, spins are opposed in half of the Fe–Fe pairs at 2.82 Å and in all at 3.78 Å. The real crystal's pattern can be another.", "The anisotropy is for 0 K, and includes the dipolar energy. We haven't tested the orbital moments against measurements.", "The remaining notes are on the crystal's structure and ground state.", "r²SCAN can give a metal moments that are too large, or that the real one lacks, and can choose the wrong order.", "r²SCAN puts the magnetic metals Cr, Fe and Co too low in energy beside many of their compounds, so this crystal's energy above the hull may be too high."], "caution": "The crystal's structure or ground state is in some doubt; see the notes after the results.", "values": {"anisotropy_constant_MJ_per_m3": 0.98, "anisotropy_energy_meV_per_magnetic_atom": 0.38, "easy_axis": "[1 0.43 0.09]", "hard_axis": "[0.35 −0.54 1]", "direction_is_clear_of_the_k_point_error": true, "orbital_moments_μB": {"spins along [1 0.43 0.09]": {"Fe": 0.068}, "spins along [0.02 1 0.24]": {"Fe": 0.062}}}, "structure": {"cell": {"a": 11.055, "b": 3.824, "c": 6.931, "beta": 123.29}, "sites": [["La", "4i", 0.4452, 0, 0.7002], ["Fe", "4i", 0.1928, 0, 0.0783], ["P", "4i", 0.1858, 0, 0.7311], ["N", "2a", 0, 0, 0]], "relaxed_in": "r²SCAN", "starting_structure": "a calculated one, made by putting other elements into a structure from the Materials Project or the Crystallography Open Database and relaxing it with the learned potential PET-OMat"}, "ground_state": {"method": "r²SCAN", "program": "dft", "energy_above_hull_meV_per_atom": 67, "magnetic_order": "antiferromagnetic"}, "notes_on_the_results": {"notes": ["Spin–orbit coupling is added to the collinear state by second variation. In r²SCAN the spin moments within atomic spheres are Fe ±2.34 μB.", "The easiest direction is [1 0.43 0.09]. Spins along [0.02 1 0.24] cost 0.376 meV per magnetic atom more, and along [0.35 −0.54 1], the hardest, 0.556. The barrier between the first two is K = 0.98 MJ/m³, to within about 0.02 from the k-points and how they are summed. The order has less symmetry than the crystal, and this is for the domain whose spins are reversed by the shortest step along [110] and kept by that along [1 −1 0].", "In meV per magnetic atom, the energy along [0.02 1 0.24] less that along [1 0.43 0.09] is made of +0.342 from spin–orbit coupling in second variation with smearing, +0.012 from removing the smearing and +0.022 from the dipolar fields between the atoms (without a sample's shape). Half the change in each element's spin–orbit energy is La +0.063, Fe +0.277, P +0.004, N −0.009. That splits what two elements cause together equally between them, and would add up to the first part if second order were exact.", "Orbital moments are means over a site's atoms, projected on orthogonalised (Löwdin) atomic orbitals, in second variation, and positive where parallel to the atom's spin.", "The dipolar part is summed over the spin density of the run without spin–orbit coupling. It leaves out each atom's field on itself, taking an atom to be all the points that lie nearest to it. With touching spheres as the atoms, it would be +0.021 meV per magnetic atom, in place of +0.022.", "In its projected form, r²SCAN sees the spin density only along the direction that is being tested, so a tilt of the spins away from that direction has no exchange field.", "The finest k-mesh has 1,440 points. The directions' energies are summed on it by tetrahedra, which have no smearing but converge more slowly with the k-mesh. The density, the spin and orbital moments and the elements' shares have a Gaussian smearing of 0.1 eV. The PAW data and the cutoff, of 561 eV, are the defaults of the DFT code.", "The remaining notes are on the crystal's structure and ground state.", "In its magnetic order, a distortion strains the crystal by up to 0.6% and shifts atoms by up to 0.02 Å, which is averaged out in the structure that is given."]}, "run_times": {"this_property": ["r²SCAN single point (14 atoms, 180 k-points, spin-polarised): 2.9 min on 8 vCPUs (Intel Xeon).", "NumPy and SciPy, dipolar sum over the spin density: 31 s on 8 vCPUs (Intel Xeon).", "r²SCAN single point with force-theorem magnetic anisotropy, continued from the converged state (14 atoms, 180 k-points, 1,440-point k-mesh for the non-self-consistent bands, spin-polarised): 18 min on 8 vCPUs (Intel Xeon).", "Together these used 2.9 vCPU-hours."]}}